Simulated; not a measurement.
{"material": "amorphous Ta₅₀Hf₂₄La₂₀W₆ oxide", "family": "optical oxide films and glasses", "design": {"base": "Ta", "second": "Hf", "second_percent": 24, "third": "La", "third_percent": 20, "fourth": "W", "fourth_percent": 6}, "nominal_atomic_percent": {"Hf": 7.48, "La": 6.23, "O": 68.85, "Ta": 15.58, "W": 1.87}, "method": "One cell of this glass, which learned potentials quenched from the melt and DFT then relaxed. One cell's values scatter about the glass's. Springs kept the hot anions from pairing. So fast a quench leaves more disorder than a real glass has, and the composition may really crystallise or unmix. VASP then calculated the cells in r²SCAN+rVV10 at one k-point, without spin. A cell counts as relaxed if no force is over 0.15 eV/Å. A learned potential proposes how the ions follow a strain or a field, and directions in which it slides are pinned. That can leave one cell's modulus a fifth too high. The moduli are Voigt's averages, an upper bound. Neighbours are counted within 1.32 times the cation's usual distance to its three nearest anions, and their means are over the cations. The mean bond length averages each kind of bond's median. The formation energy is from the elements' crystals and molecules, whose runs had their own cutoff and k-meshes, with no correction. The electrons' responses are plain r²SCAN's. The spectrum is of independent electrons on a finer mesh, with the empty bands raised by HSE06's shift. Tauc's line is fitted where α is 30,000 to 200,000 per cm, and no gap is given where it ends well below the cells' lowest transitions. The index is at 633 nm, from ε∞ in a finite field, with that spectrum's dispersion.", "check_against_measurements": {"summary": "Against measurements on dense films and bulk glasses of oxides and oxynitrides, this method's mean error, and its root-mean-square error in a change, were: density 1% low and 5% (45 cases); Young's modulus 18% low and 21% (29 cases); index 1% high and 3% (34 cases); dielectric constant κ 3% low and 37% (76 cases); Tauc gap 13% low and 23% (31 cases, and 1 with no value). Over amorphous materials of all sorts, they were 1% high and 2% for 50 bond lengths, and 1% high and 13% for 53 coordination numbers. No formation energy or thermal conductivity was compared.", "properties": {"density": {"bar": "met", "least_change_taken_as_resolved": "12%"}, "Young's modulus": {"bar": "missed, with an error in a change of 21% (23% among films), against a bar of 11% and 64% for predicting no change", "least_change_taken_as_resolved": "26%"}, "refractive index": {"bar": "missed, with an error in a change of 4.1% among films, against a bar of 3.5% and 19% for predicting no change", "least_change_taken_as_resolved": "7%"}, "dielectric constant κ": {"bar": "missed, with an error in a change of 37% (45% among films), against a bar of 15% and 90% for predicting no change", "least_change_taken_as_resolved": "57%"}, "Tauc gap": {"bar": "missed, with an error in a change of 23%, against a bar of 9% and 39% for predicting no change", "least_change_taken_as_resolved": "26%"}, "mean bond length": {"bar": "missed, with an error in a change of 2.7% among films, against a bar of 2% and 22% for predicting no change", "least_change_taken_as_resolved": "4%"}, "mean coordination number": {"bar": "missed, with an error in a change of 13% (15% among films), against a bar of 10% and 69% for predicting no change", "least_change_taken_as_resolved": "17%"}}}, "atoms_in_the_cell": {"Hf": 7, "La": 6, "O": 69, "Ta": 16, "W": 2}, "density_g_per_cm3": 7.907, "youngs_modulus_gpa": 97.412, "mean_coordination": 6.065, "mean_bond_length_angstrom": 2.124, "formation_energy_ev_per_atom": -3.284, "static_dielectric_constant": 17.337, "refractive_index": 2.089, "tauc_gap_ev": 4.513, "bulk_modulus_gpa": 66.333, "shear_modulus_gpa": 38.802, "electronic_dielectric_constant": 4.207, "hse06_gap_between_levels_at_gamma_ev": 4.74, "failures": [], "structure_from_the_learned_potential": {"cubic_cell_side_angstrom": 11.094, "positions_angstrom": {"Hf": [[4.899, 1.187, 5.055], [2.602, 1.948, 0.034], [9.505, 6.213, 8.99], [1.904, 9.572, 0.868], [10.601, 3.333, 6.796], [6.747, 6.625, 11.011], [3.188, 2.944, 7.287]], "La": [[10.359, 6.888, 1.507], [4.287, 8.634, 5.693], [6.943, 3.059, 10.447], [8.384, 8.876, 6.7], [9.371, 3.37, 3.105], [2.565, 6.442, 10.227]], "O": [[3.139, 2.001, 9.116], [2.83, 4.788, 8.123], [6.224, 4.796, 0.729], [2.394, 0.399, 1.755], [5.034, 6.324, 9.642], [1.212, 8.68, 10.17], [8.62, 7.484, 4.917], [1.524, 7.073, 8.011], [10.432, 1.293, 6.253], [8.873, 8.702, 2.634], [10.397, 4.269, 8.642], [0.505, 1.947, 10.926], [8.113, 0.137, 3.155], [1.905, 3.956, 10.6], [3.804, 0.852, 6.907], [5.574, 1.515, 3.203], [9.229, 5.719, 3.262], [1.974, 10.306, 5.492], [0.086, 5.936, 10.319], [9.606, 4.281, 5.315], [7.274, 3.351, 4.42], [8.591, 2.713, 7.327], [3.752, 8.725, 0.192], [6.44, 6.118, 4.229], [4.169, 10.573, 4.254], [3.991, 7.404, 3.564], [11.017, 9.654, 1.553], [10.573, 4.333, 1.21], [4.909, 3.002, 5.958], [4.622, 4.198, 3.467], [7.455, 5.807, 9.002], [2.967, 1.761, 4.346], [8.283, 11.027, 8.08], [5.721, 10.659, 1.245], [3.502, 9.323, 7.897], [2.807, 3.092, 1.934], [7.468, 2.639, 1.663], [2.436, 11.026, 10.427], [6.36, 4.959, 6.751], [4.673, 2.634, 0.284], [4.916, 10.876, 9.482], [6.594, 8.538, 10.24], [9.766, 9.98, 4.888], [6.597, 7.481, 1.717], [0.526, 5.31, 6.222], [10.712, 9.293, 7.018], [1.651, 7.448, 1.389], [3.697, 5.584, 0.97], [6.245, 1.911, 8.479], [2.806, 4.364, 5.548], [9.485, 6.589, 6.99], [6.711, 0.631, 5.89], [9.712, 8.233, 9.072], [1.183, 10.862, 7.984], [4.154, 6.518, 6.917], [0.184, 7.172, 3.998], [8.708, 6.413, 11.017], [0.404, 0.164, 3.864], [0.543, 3.119, 3.977], [7.873, 0.694, 0.108], [9.312, 2.791, 10.438], [6.459, 8.961, 4.465], [6.291, 8.015, 7.272], [10.013, 0.987, 1.854], [2.183, 9.265, 2.971], [1.946, 5.362, 3.144], [10.303, 10.769, 9.961], [2.261, 7.239, 5.397], [1.334, 2.645, 7.0]], "Ta": [[6.868, 0.905, 2.038], [2.222, 7.225, 3.296], [2.393, 11.066, 3.65], [7.264, 7.683, 3.483], [5.816, 6.354, 7.901], [5.96, 4.416, 4.93], [2.262, 3.616, 3.803], [9.759, 1.07, 0.014], [3.134, 11.005, 8.487], [9.872, 10.322, 2.96], [0.031, 3.953, 10.575], [0.19, 10.781, 5.909], [10.014, 6.169, 5.051], [0.067, 9.462, 8.948], [4.546, 4.131, 1.544], [5.276, 9.679, 10.816]], "W": [[7.488, 1.328, 7.381], [2.182, 5.993, 6.771]]}}, "structure_relaxed_by_dft": {"cubic_cell_side_angstrom": 11.064, "positions_angstrom": {"Hf": [[4.924, 1.205, 4.999], [2.601, 1.94, 0.039], [9.467, 6.193, 8.986], [1.902, 9.548, 0.854], [10.551, 3.322, 6.776], [6.705, 6.608, 11.001], [3.163, 2.926, 7.245]], "La": [[10.327, 6.886, 1.512], [4.303, 8.615, 5.69], [6.947, 3.098, 10.35], [8.366, 8.86, 6.708], [9.333, 3.345, 3.09], [2.544, 6.399, 10.243]], "O": [[3.126, 2.004, 9.084], [2.765, 4.769, 8.11], [6.226, 4.768, 0.725], [2.403, 0.406, 1.735], [4.993, 6.281, 9.631], [1.213, 8.613, 10.165], [8.606, 7.5, 4.902], [1.489, 7.098, 7.983], [10.316, 1.291, 6.24], [8.806, 8.714, 2.616], [10.407, 4.282, 8.615], [0.505, 1.937, 10.891], [8.1, 0.221, 3.173], [1.901, 3.945, 10.602], [3.806, 0.856, 6.87], [5.523, 1.555, 3.124], [9.167, 5.725, 3.253], [1.982, 10.287, 5.472], [0.069, 5.93, 10.304], [9.56, 4.258, 5.293], [7.236, 3.32, 4.421], [8.572, 2.766, 7.389], [3.741, 8.702, 0.193], [6.429, 6.121, 4.269], [4.176, 10.559, 4.252], [4.0, 7.394, 3.574], [10.999, 9.615, 1.571], [10.5, 4.319, 1.206], [4.879, 2.998, 5.947], [4.597, 4.195, 3.487], [7.416, 5.714, 9.027], [2.963, 1.768, 4.333], [8.28, 11.001, 8.056], [5.754, 10.564, 1.29], [3.526, 9.299, 7.886], [2.816, 3.07, 1.926], [7.486, 2.655, 1.614], [2.402, 10.993, 10.382], [6.36, 4.899, 6.778], [4.686, 2.604, 0.266], [4.894, 10.878, 9.496], [6.565, 8.49, 10.174], [9.756, 9.951, 4.868], [6.534, 7.467, 1.726], [0.507, 5.308, 6.195], [10.715, 9.234, 6.966], [1.656, 7.419, 1.386], [3.722, 5.551, 0.993], [6.217, 1.861, 8.439], [2.782, 4.368, 5.54], [9.425, 6.541, 6.979], [6.734, 0.662, 5.832], [9.671, 8.211, 9.016], [1.181, 10.832, 7.946], [4.141, 6.459, 6.894], [0.191, 7.141, 3.99], [8.672, 6.457, 10.99], [0.412, 0.195, 3.86], [0.535, 3.113, 3.969], [7.842, 0.676, 0.096], [9.305, 2.762, 10.356], [6.45, 8.976, 4.485], [6.284, 7.968, 7.248], [10.004, 0.979, 1.821], [2.198, 9.241, 2.954], [1.957, 5.35, 3.104], [10.309, 10.693, 9.925], [2.254, 7.243, 5.393], [1.31, 2.594, 6.947]], "Ta": [[6.856, 0.922, 1.994], [2.221, 7.217, 3.297], [2.396, 11.043, 3.638], [7.235, 7.689, 3.485], [5.797, 6.311, 7.898], [5.936, 4.414, 4.947], [2.26, 3.611, 3.789], [9.738, 1.034, 11.043], [3.147, 10.994, 8.462], [9.837, 10.317, 2.958], [0.019, 3.929, 10.546], [0.197, 10.774, 5.907], [9.968, 6.15, 5.04], [0.105, 9.389, 8.895], [4.564, 4.085, 1.558], [5.278, 9.646, 10.802]], "W": [[7.496, 1.342, 7.345], [2.159, 5.984, 6.761]]}}, "run_times": ["melt and quench on the learned potential PET-MAD-S 1.6 (with VASP's single points, to correct its pressure), 6 runs (99 to 103 atoms): 8,331 to 12,236 s each on 4 vCPUs (AMD EPYC, Intel Xeon).", "r²SCAN+rVV10 relaxation in VASP, 6 runs (99 to 103 atoms): 884 to 3,566 s each on 16 vCPUs (AMD EPYC, Intel Xeon).", "r²SCAN response to a field in VASP, 4 runs (99 to 103 atoms): 3,490 to 5,234 s each on 16 vCPUs (AMD EPYC).", "r²SCAN+rVV10 force constants in VASP, 4 runs (99 to 103 atoms): 1,053 to 2,191 s each on 16 vCPUs (AMD EPYC).", "r²SCAN+rVV10 elastic constants in VASP, 6 runs (99 to 103 atoms): 1,412 to 3,315 s each on 16 vCPUs (AMD EPYC).", "HSE06 levels in VASP, 4 runs (99 to 103 atoms): 415 to 577 s each on 16 vCPUs (AMD EPYC, Intel Xeon).", "r²SCAN optical spectrum in VASP, 4 runs (99 to 103 atoms): 941 to 1,799 s each on 16 vCPUs (AMD EPYC, Intel Xeon)."]}